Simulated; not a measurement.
{"material": "Al₃Sc(111) on NbB(010) (CrB structure)", "family": "metal films on borides", "design": {"metal": "Al3Sc(111)", "substrate": "NbB(010)"}, "interface": "Al₃Sc(111) on NbB(010) (CrB structure)", "metal_structure": "L1₂", "model": "A clean film on a clean face, at 0 K. It is strained to a common cell with at least six of its atoms to a layer, and never to a smaller one or a multiple of that, even where the two lattices match, so it usually meets the face at many different sites. The work of adhesion is the work to part them, or twice the metal's surface energy if that is less. The contact angle follows from it by the Young–Dupré equation.", "method": "r²SCAN+rVV10 with PAW at 450 eV, in the DFT code. The learned potential PET-MAD searched for the face's reconstruction and the film's placing, and DFT relaxed the lowest that it found, with the ceramic's lower half held and the film's outer layers rigid. There is no dipole correction. Each material's crystal and surface energy, and an insulator's band edges, were calculated once beforehand, and aren't among this design's timed runs.", "check_against_measurements": {"summary": "The work of adhesion was compared with published wetting, mostly read at second hand (Samsonov 1973, Passerone 2006 and 2007, and others). Nearly all is of liquid drops, whose works were divided by 0.78, the median ratio of the liquids' measured tensions to the calculated surface energies. On 18 pairs, changes were 1.21 J/m² off, against 1.36 for predicting none. All 18 were calculated to wet fully, though 13 were measured at over 90°, perhaps on oxidised faces. Each value is then twice the metal's surface energy, whatever the substrate. With one disputed pair, Cu on TiB₂, the method is no better than predicting no change. The height is unchecked. Those pairs are all on TiB₂, ZrB₂ and HfB₂, so the other borides are unchecked, as are films of Sb, Bi and compounds.", "properties": {"work of adhesion": {"bar": "missed, with an error in a change of 1.21 J/m² where at most 0.45 was allowed, and 55% of signs right where 80% were needed", "least_change_taken_as_resolved": "1.3 J/m²"}}}, "known_limit": "The work to part is the strained film's, while the metal's surface energy is the unstrained one. The contact angle, the cap on the work of adhesion and any interface energy therefore mix the two, and may be biased where the strain changes the film's area by over 5%, as it does in this cell. The size of that bias wasn't calculated.", "warnings": ["To fit the cell, the film is strained by over 7% in one direction, far more than a thick film would hold. The work to part is that strained film's, while the metal's surface energy, which sets the contact angle and caps the work of adhesion, is the unstrained one.", "The film is perfectly ordered, and none of its elements is let gather at a face. Its contact angle is only formal."], "caution": "Some of these results are doubtful; see the notes after them.", "work_of_adhesion_J_per_m2": 3.0, "work_to_part_J_per_m2": 3.65, "work_to_part_before_sides_relax_J_per_m2": 4.57, "work_to_part_by_PET_MAD_J_per_m2": 3.21, "given_back_as_sides_relax_J_per_m2": {"film": 0.86, "ceramic": 0.06}, "contact_angle_degrees": 0, "metal_surface_energy_J_per_m2": 1.5, "ceramic_surface_energy_mean_of_both_faces_J_per_m2": 3.72, "first_layer_above_highest_ceramic_atom_angstrom": 2.03, "first_layer_to_nearest_ceramic_atom": {"Al–Nb": {"least_angstrom": 2.7, "mean_angstrom": 2.76, "film_atoms": 6, "film_atoms_near_the_least": 6, "near_means_within_angstrom": 0.35}, "Al–B": {"least_angstrom": 2.47, "mean_angstrom": 3.07, "film_atoms": 6, "film_atoms_near_the_least": 4, "near_means_within_angstrom": 0.35}, "Sc–Nb": {"least_angstrom": 2.98, "mean_angstrom": 3.0, "film_atoms": 2, "film_atoms_near_the_least": 2, "near_means_within_angstrom": 0.35}, "Sc–B": {"least_angstrom": 2.99, "mean_angstrom": 3.01, "film_atoms": 2, "film_atoms_near_the_least": 2, "near_means_within_angstrom": 0.35}}, "in_the_top_angstrom_of_a_cell_of_the_bare_face": "1 Nb and 1 B", "area_angstrom2": 62.5, "film_principal_strains": [0.0965, -0.0113], "angle_as_laid_between_film_shortest_in_plane_bond_and_face_shortest_repeat_degrees": 0.0, "k_mesh": [4, 3, 1], "crystals": ["NbB is indexed in Cmcm, with a = 3.293 Å, b = 8.729 Å, c = 3.163 Å, as DFT relaxed it. It started from the Crystallography Open Database's entry 1511254, which PET-MAD relaxed first.", "Al₃Sc is indexed in Pm-3m, with a = 4.079 Å, as DFT relaxed it. It started from the Materials Project's entry mp-2121, which PET-MAD relaxed first."], "structure_relaxed_by_PET_MAD": {"cell_angstrom": [[0.0, 6.326, 0.0], [-9.879, 0.0, 0.0], [0.0, 0.0, 27.27]], "elements": ["Nb", "Nb", "Nb", "Nb", "Nb", "Nb", "B", "B", "B", "B", "B", "B", "B", "B", "B", "B", "B", "B", "Nb", "Nb", "Nb", "Nb", "Nb", "Nb", "Nb", "Nb", "Nb", "Nb", "Nb", "Nb", "B", "B", "B", "B", "B", "B", "B", "B", "B", "B", "B", "B", "Nb", "Nb", "Nb", "Nb", "Nb", "Nb", "Al", "Al", "Al", "Al", "Al", "Al", "Sc", "Sc", "Al", "Al", "Al", "Al", "Al", "Al", "Sc", "Sc", "Al", "Al", "Al", "Al", "Al", "Al", "Sc", "Sc", "Al", "Al", "Al", "Al", "Al", "Al", "Sc", "Sc"], "positions_angstrom": [[-9.879, 2.371, 5.5], [-3.293, 2.371, 5.5], [-6.586, 2.371, 5.5], [-9.879, 5.534, 5.5], [-3.293, 5.534, 5.5], [-6.586, 5.534, 5.5], [-1.647, 0.79, 6.255], [-4.94, 0.79, 6.255], [-8.233, 0.79, 6.255], [-1.647, 3.953, 6.255], [-4.94, 3.953, 6.255], [-8.233, 3.953, 6.255], [-1.646, 2.372, 7.205], [-4.939, 2.372, 7.205], [-8.232, 2.372, 7.205], [-1.646, 5.535, 7.205], [-4.939, 5.535, 7.205], [-8.232, 5.535, 7.205], [0.0, 0.791, 7.985], [-3.293, 0.791, 7.985], [-6.586, 0.791, 7.985], [0.0, 3.954, 7.985], [-3.293, 3.954, 7.985], [-6.586, 3.954, 7.985], [-1.646, 2.374, 9.853], [-4.92, 2.374, 9.813], [-8.248, 2.375, 9.817], [-1.646, 5.537, 9.848], [-4.924, 5.538, 9.821], [-8.247, 5.538, 9.816], [-9.886, 0.792, 10.626], [-3.28, 0.793, 10.631], [-6.587, 0.793, 10.545], [-9.886, 3.955, 10.625], [-3.279, 3.955, 10.63], [-6.587, 3.956, 10.544], [-0.002, 2.373, 11.597], [-3.283, 2.373, 11.621], [-6.59, 2.374, 11.518], [-0.0, 5.537, 11.601], [-3.291, 5.537, 11.607], [-6.584, 5.538, 11.532], [-1.637, 0.787, 12.448], [-4.978, 0.817, 12.328], [-8.196, 0.794, 12.341], [-1.637, 3.959, 12.448], [-4.975, 3.932, 12.324], [-8.198, 3.954, 12.34], [-9.56, 8.702, 14.234], [-13.494, 5.538, 14.1], [-6.644, 8.698, 14.124], [-11.488, 6.99, 15.133], [-6.503, 5.522, 13.988], [-11.485, 10.423, 15.132], [-9.191, 5.544, 14.711], [-13.652, 8.706, 14.621], [-10.627, 5.547, 17.196], [-5.754, 8.716, 16.892], [-8.179, 7.154, 16.991], [-13.211, 10.247, 17.111], [-8.173, 10.269, 16.988], [-13.209, 7.186, 17.118], [-10.644, 8.71, 17.18], [-5.737, 5.555, 16.984], [-7.446, 5.55, 19.414], [-12.386, 8.712, 19.414], [-9.916, 10.294, 19.414], [-14.856, 7.131, 19.414], [-9.916, 7.131, 19.414], [-14.856, 10.294, 19.414], [-7.446, 8.712, 19.414], [-12.386, 5.55, 19.414], [-9.093, 8.712, 21.77], [-14.032, 5.55, 21.77], [-6.623, 10.294, 21.77], [-11.562, 7.131, 21.77], [-6.623, 7.131, 21.77], [-11.562, 10.294, 21.77], [-9.093, 5.55, 21.77], [-14.032, 8.712, 21.77]]}, "structure_relaxed_by_DFT": {"cell_angstrom": [[0.0, 6.326, 0.0], [-9.879, 0.0, 0.0], [0.0, 0.0, 27.27]], "elements": ["Nb", "Nb", "Nb", "Nb", "Nb", "Nb", "B", "B", "B", "B", "B", "B", "B", "B", "B", "B", "B", "B", "Nb", "Nb", "Nb", "Nb", "Nb", "Nb", "Nb", "Nb", "Nb", "Nb", "Nb", "Nb", "B", "B", "B", "B", "B", "B", "B", "B", "B", "B", "B", "B", "Nb", "Nb", "Nb", "Nb", "Nb", "Nb", "Al", "Al", "Al", "Al", "Al", "Al", "Sc", "Sc", "Al", "Al", "Al", "Al", "Al", "Al", "Sc", "Sc", "Al", "Al", "Al", "Al", "Al", "Al", "Sc", "Sc", "Al", "Al", "Al", "Al", "Al", "Al", "Sc", "Sc"], "positions_angstrom": [[-9.879, 2.371, 5.5], [-3.293, 2.371, 5.5], [-6.586, 2.371, 5.5], [-9.879, 5.534, 5.5], [-3.293, 5.534, 5.5], [-6.586, 5.534, 5.5], [-1.647, 0.79, 6.255], [-4.94, 0.79, 6.255], [-8.233, 0.79, 6.255], [-1.647, 3.953, 6.255], [-4.94, 3.953, 6.255], [-8.233, 3.953, 6.255], [-1.646, 2.372, 7.205], [-4.939, 2.372, 7.205], [-8.232, 2.372, 7.205], [-1.646, 5.535, 7.205], [-4.939, 5.535, 7.205], [-8.232, 5.535, 7.205], [0.0, 0.791, 7.985], [-3.293, 0.791, 7.985], [-6.586, 0.791, 7.985], [0.0, 3.954, 7.985], [-3.293, 3.954, 7.985], [-6.586, 3.954, 7.985], [-1.652, 2.372, 9.889], [-4.929, 2.372, 9.832], [-8.253, 2.372, 9.839], [-1.645, 5.535, 9.885], [-4.932, 5.535, 9.839], [-8.253, 5.535, 9.837], [-9.886, 0.789, 10.656], [-3.295, 0.791, 10.647], [-6.593, 0.79, 10.55], [-9.886, 3.954, 10.656], [-3.295, 3.953, 10.647], [-6.593, 3.954, 10.55], [-0.005, 2.372, 11.613], [-3.304, 2.372, 11.633], [-6.587, 2.372, 11.508], [0.007, 5.535, 11.635], [-3.307, 5.535, 11.603], [-6.597, 5.535, 11.519], [-1.658, 0.786, 12.45], [-4.996, 0.807, 12.33], [-8.187, 0.803, 12.344], [-1.659, 3.958, 12.449], [-4.997, 3.938, 12.33], [-8.187, 3.941, 12.344], [-9.65, 8.699, 14.152], [-13.535, 5.536, 14.107], [-6.636, 8.699, 14.092], [-11.531, 6.98, 15.145], [-6.558, 5.537, 13.986], [-11.531, 10.424, 15.143], [-9.299, 5.536, 14.608], [-13.626, 8.7, 14.585], [-10.595, 5.542, 17.195], [-5.758, 8.709, 16.887], [-8.161, 7.062, 16.99], [-13.192, 10.173, 17.161], [-8.159, 10.353, 16.989], [-13.19, 7.244, 17.162], [-10.604, 8.707, 17.166], [-5.654, 5.547, 16.967], [-7.424, 5.546, 19.408], [-12.364, 8.71, 19.408], [-9.894, 10.291, 19.408], [-14.833, 7.128, 19.408], [-9.894, 7.128, 19.408], [-14.833, 10.291, 19.408], [-7.424, 8.71, 19.408], [-12.364, 5.546, 19.408], [-9.07, 8.71, 21.764], [-14.01, 5.546, 21.764], [-6.601, 10.291, 21.764], [-11.54, 7.128, 21.764], [-6.601, 7.128, 21.764], [-11.54, 10.291, 21.764], [-9.07, 5.546, 21.764], [-14.01, 8.71, 21.764]]}, "work_of_adhesion_is_capped": "The calculated work to part is larger than the metal's own work of cohesion, so the work of adhesion is the latter. The work to part is the interface's, and a margin of under about 0.1 J/m² doesn't settle which would break first.", "notes_on_the_results": {"warnings": ["The first layer's atoms have moved sideways against one another by 0.8 Å in rms, so that layer has turned or rearranged under the rest of the film, and the results are for that structure. In PET-MAD this placing takes 3.21 J/m² to part, against a median of 3.21 for all 16."]}, "run_times": ["search of a film's placings with PET-MAD (80 atoms): 45 s on 16 vCPUs (Intel Xeon).", "r²SCAN+rVV10 relaxation of a slab, 6 runs (32 to 80 atoms): 24 to 633 s each on 16 vCPUs (AMD EPYC, Intel Xeon)."]}